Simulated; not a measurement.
{"formula": "Gd4RhIn", "space_group": "F-43m", "property": "relaxed structure and formation energy", "method": {"name": "r²SCAN", "program": "dft", "known_error": "On alloys and other crystals with few anions or none in our tests, it missed measured formation enthalpies by 0.05 eV per atom and volumes by 1.5% on average. Its competing phases and elements may have used any of our builds. Put on one zero, their energies agreed within 0.13 meV per atom in nine of ten, but about one magnetic run in fifty ended in another state."}, "notes": ["A learned potential took the relaxation's first steps, and DFT finished it. No distortion of lower symmetry was looked for, except any that an order of spins or orbitals brings, so the crystal may be unstable against one.", "The hull is built from a list of measured and predicted phases of these elements, in the same method. Most of those were relaxed by a learned potential and then loosely by DFT, which in a few left the potential's cell as it was.", "In our tests the cohesive energies of 22 transition metals missed by 0.4 eV per atom on average, and a compound carries its elements' errors in proportion.", "The states at the Fermi level are averaged over about 0.1 eV.", "A label such as Gd1 counts that element's sites, in the structure's order.", "The formation energy is relative to ferromagnetic hcp Gd, fcc Rh and tetragonal In.", "Our list of phases has no other structure of this formula, so none was compared.", "r²SCAN can choose the wrong magnetic order in a metal."], "caution": "Some of these results are doubtful; see the notes after them.", "structure": {"cell": {"a": 13.763}, "sites": [["Gd", "16e", 0.0989, 0.0989, 0.0989], ["Gd", "24f", 0.3117, 0, 0], ["Gd", "24g", 0.5589, 0.25, 0.25], ["Rh", "16e", 0.8918, 0.8918, 0.8918], ["In", "16e", 0.3319, 0.3319, 0.3319]], "relaxed_in": "r²SCAN", "before_relaxation": {"source": "a calculated one from the Open Quantum Materials Database", "space_group": "F-43m", "cell": {"a": 13.764}, "sites": [["Gd", "16e", 0.0995, 0.0995, 0.0995], ["Gd", "24f", 0.3121, 0, 0], ["Gd", "24g", 0.5601, 0.25, 0.25], ["Rh", "16e", 0.8922, 0.8922, 0.8922], ["In", "16e", 0.3322, 0.3322, 0.3322]]}}, "values": {"formation_energy_eV_per_atom": -0.554, "energy_above_hull_meV_per_atom": 0, "cohesive_energy_eV_per_atom": 4.54, "band_gap_eV": 0.0, "states_at_fermi_level_per_eV_per_atom": 0.74, "unenhanced_sommerfeld_coefficient_mJ_per_K2_per_mol_of_atoms": 1.76, "density_g_per_cm3": 8.63, "volume_Å3_per_atom": 27.16, "magnetic_order": "ferrimagnetic", "kind_of_order_is_decided_in_this_method": true, "net_moment_μB_per_formula_unit": 3.46, "dimensions_of_bonding": 3, "is_polar": false, "nearest_neighbours_Å": {"Gd–Rh": 2.84, "In–In": 3.19, "Gd–In": 3.28}, "neighbours": {"Gd1": "3 Rh at 2.86 Å, 3 In at 3.48 Å and 6 Gd (3 at 3.50 and 3 at 3.66 Å)", "Gd2": "2 In at 3.28 Å, 2 Rh at 3.50 Å and 10 Gd (2 at 3.50, 4 at 3.64 and 4 at 3.67 Å)", "Gd3": "2 Rh at 2.84 Å (152° apart), 2 In at 3.51 Å and 10 Gd (4 at 3.64, 2 at 3.66 and 4 at 3.72 Å)", "Rh": "9 Gd (3 at 2.84, 3 at 2.86 and 3 at 3.50 Å)", "In": "3 In at 3.19 Å and 9 Gd (3 at 3.28, 3 at 3.48 and 3 at 3.51 Å) [icosahedron]"}, "lowest_mixture_of_other_formulas": [{"formula": "Gd2In", "space_group": "P6_3/mmc", "share_of_atoms": 0.4, "formation_energy_eV_per_atom": -0.482, "structure_is_from": "the Materials Project"}, {"formula": "Gd7Rh3", "space_group": "P6_3mc", "share_of_atoms": 0.333, "formation_energy_eV_per_atom": -0.561, "structure_is_by_analogy": true}, {"formula": "Gd5Rh2In", "space_group": "I4/mcm", "share_of_atoms": 0.267, "formation_energy_eV_per_atom": -0.625, "structure_is_by_analogy": true}], "energy_above_that_mixture_meV_per_atom": -7}, "notes_on_the_results": {"notes": ["The relaxed crystal is itself among the listed phases, one built by analogy with a form of Tb₄RhIn.", "In its magnetic order, a distortion shifts atoms by up to 0.03 Å, which is averaged out in the structure that is given."]}, "run_times": {"relaxation_and_ground_state": ["The learned potential PET-OMat, first guess at the structure, which DFT may not use (24 atoms): 7 s on 4 vCPUs (Intel Xeon).", "r²SCAN single point (24 atoms, 16 k-points, spin-polarised): 52 s on 4 vCPUs (AMD EPYC).", "r²SCAN single point, 72 runs (spin-polarised): from 18 s (24 atoms, 4×4×4 k-mesh, light settings) to 3.8 min (48 atoms, 108 k-points) on 16 vCPUs (AMD EPYC), summing to 70 min.", "r²SCAN relaxation, 3 runs (spin-polarised): from 63 s (24 atoms, 4×4×4 k-mesh, 5 steps) to 2.8 min (48 atoms, 32 k-points, 6 steps) on 16 vCPUs (AMD EPYC), summing to 5.6 min.", "r²SCAN single point with band energies (24 atoms, 6×6×6 k-mesh, bands at 60 k-points, spin-polarised): 3.8 min on 16 vCPUs (AMD EPYC).", "Together these used 21 vCPU-hours."]}}